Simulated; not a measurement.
{"formula": "Lu2HgS4", "space_group": "Fd-3m", "property": "relaxed structure and formation energy", "method": {"name": "r²SCAN", "program": "dft", "known_error": "On compounds other than oxides and halides in our tests, it missed measured formation enthalpies by 0.06 eV per atom and volumes by 1.6% on average. Its competing phases and elements may have used any of our builds. Put on one zero, their energies agreed within 0.13 meV per atom in nine of ten, but about one magnetic run in fifty ended in another state."}, "notes": ["A learned potential took the relaxation's first steps, and DFT finished it. No distortion of lower symmetry was looked for, except any that an order of spins or orbitals brings, so the crystal may be unstable against one.", "The values with spin–orbit coupling rest on a further run, with no atom moved. All the others leave it out.", "The hull is built from a list of measured and predicted phases of these elements, in the same method. Most of those were relaxed by a learned potential and then loosely by DFT, which in a few left the potential's cell as it was."], "caution": "Some of these results are doubtful; see the notes after them.", "structure": {"origin_choice": 2, "cell": {"a": 11.082}, "sites": [["Lu", "16c", 0, 0, 0], ["Hg", "8b", 0.375, 0.375, 0.375], ["S", "32e", 0.2412, 0.2412, 0.2412]], "relaxed_in": "r²SCAN", "before_relaxation": {"source": "a calculated one, made by putting other elements into a structure from the Materials Project or the Crystallography Open Database and relaxing it with the learned potential PET-OMat", "space_group": "Fd-3m", "origin_choice": 2, "cell": {"a": 11.155}, "sites": [["Lu", "16c", 0, 0, 0], ["Hg", "8b", 0.375, 0.375, 0.375], ["S", "32e", 0.2405, 0.2405, 0.2405]]}}, "values": {"formation_energy_eV_per_atom": -1.735, "energy_above_hull_meV_per_atom": 0, "cohesive_energy_eV_per_atom": 4.73, "band_gap_eV": 0.63, "gap_is_direct": true, "least_direct_gap_eV": 0.63, "density_g_per_cm3": 6.63, "volume_Å3_per_atom": 24.3, "magnetic_order": "none", "formation_energy_with_spin_orbit_eV_per_atom": -1.735, "band_gap_with_spin_orbit_eV": 0.6, "least_direct_gap_with_spin_orbit_eV": 0.6, "dimensions_of_bonding": 3, "is_polar": false, "nearest_neighbours_Å": {"Hg–S": 2.57, "Lu–S": 2.68}, "neighbours": {"Lu": "6 S at 2.68 Å [LuS₆ octahedron, angles 86 to 94°]", "Hg": "4 S at 2.57 Å [HgS₄ tetrahedron]", "S": "1 Hg at 2.57 Å and 3 Lu at 2.68 Å"}, "shortest_distances_of_other_pairs_Å": {"Lu–Lu": 3.92}, "lowest_mixture_of_other_formulas": [{"formula": "Lu2S3", "space_group": "Fddd", "share_of_atoms": 0.714, "formation_energy_eV_per_atom": -2.325, "structure_is_by_analogy": true}, {"formula": "HgS", "space_group": "P3_221", "share_of_atoms": 0.286, "formation_energy_eV_per_atom": -0.24, "structure_is_from": "the Materials Project"}], "energy_above_that_mixture_meV_per_atom": -5}, "notes_on_the_results": {"notes": ["With a gap as narrow as this crystal's, r²SCAN can put the wrong valley lowest, as it does in Ge.", "Through its 6 S, Lu shares edges with 6 Lu, and corners with 6 Hg. Through its 4 S, Hg shares corners with 12 Lu.", "The formation energy is relative to hcp Lu (ferromagnetic in r²SCAN, unlike the real metal; the moments lower that metal by about 25 meV per Lu atom), solid Hg and orthorhombic S₈.", "Learned potentials relaxed some other structures of this formula and put them higher, and DFT didn't calculate them, so one may still be lower. The nearest is in space group Pnma, and is estimated to lie about 40 meV per atom higher.", "The relaxed crystal is itself among the listed phases, one built by analogy with a form of Lu₂CdS₄.", "No moments survive from a start with parallel spins.", "The band gap is direct, at Γ.", "Spin–orbit coupling changes the gap by at most a third, and on average narrows the direct gaps by under a third of the least one, so the bands are taken not to be inverted by it.", "Without spin–orbit coupling, a narrow gap in r²SCAN of a compound of Sb, Te, Hg or Tl can be too wide as well as too narrow."]}, "run_times": {"relaxation_and_ground_state": ["The learned potential PET-MAD, first guess at the structure, which DFT may not use (14 atoms): 12 s on 4 vCPUs (AMD EPYC).", "r²SCAN single point, 4 runs (14 atoms): from 12 s (4×4×4 k-mesh) to 16 s (3×3×3 k-mesh, spin-polarised) on 4 vCPUs (Intel Xeon), summing to 55 s.", "r²SCAN relaxation (14 atoms, 4×4×4 k-mesh, 5 steps): 23 s on 4 vCPUs (Intel Xeon).", "r²SCAN single point with band energies, 2 runs (14 atoms, 4×4×4 k-mesh): 11 s (bands at 2 k-points) and 22 s (bands at 32 k-points) on 4 vCPUs (Intel Xeon).", "r²SCAN+SOC single point with band energies, 2 runs (14 atoms, 4×4×4 k-mesh): 8 s (with a search for the band edges over many further k-points) and 11 s (bands at 6 k-points) on 16 vCPUs.", "Together these used 13 vCPU-minutes."]}}